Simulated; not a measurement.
{"formula": "TmZn", "space_group": "Pm-3m", "property": "the elastic constants, and the bulk, shear and Young's moduli", "method": {"name": "small strains, starting from the crystal as relaxed in r²SCAN", "program": "our DFT code", "run_in": "r²SCAN", "as_run": ["Our DFT code strained the relaxed crystal, in r²SCAN."], "in_general": "The cell is strained slightly along each independent direction, its atoms are relaxed, and the elastic constants are read from the stresses, in the ground state's own method and magnetic order. The moduli are Hill's means for a dense polycrystal at 0 K. They say how a perfect crystal gives at first, and nothing of when it yields or breaks. Our DFT code, VASP or ABINIT gives the forces and stresses, and our own scripts fit the constants to them. Outside our DFT code they also relax the atoms, and they correct VASP's stress for its cutoff.", "caveats": ["Our PAW files hold the 4f electrons of Tm in the core, as those of a trivalent ion, so its 4f moments and levels are left out unless a method treats that shell by name."]}, "notes": ["Our DFT code strained the relaxed crystal, in r²SCAN."], "structure": {"cell": {"a": 3.489}, "sites": [["Tm", "1a", 0, 0, 0], ["Zn", "1b", 0.5, 0.5, 0.5]], "relaxed_in": "r²SCAN", "starting_structure": "a measured one from the Crystallography Open Database"}, "values": {"bulk_modulus_in_GPa": 73, "shear_modulus_in_GPa": 42, "Young's_modulus_in_GPa": 105}, "notes_on_the_results": {"notes": ["Elastic constants in GPa (atoms relaxed under strains of about 2%): C₁₁ = 108, C₁₂ = 55.1, C₄₄ = 56.6.", "A polycrystal, by Hill's mean: bulk modulus 72.6 GPa, shear modulus 41.6 GPa, Young's modulus 105 GPa, Poisson's ratio 0.26."]}, "run_times": {"this_calculation": ["Our DFT code, r²SCAN relaxation in a fixed cell for the elastic constants, 2 runs (2 atoms, 23×23×23 k-mesh, 1 step): 35 to 37 s each on 16 vCPUs."]}}